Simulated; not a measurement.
{"formula": "Rb5GeP3", "space_group": "Pnma", "property": "effective masses", "method": {"name": "r²SCAN+rVV10 without spin–orbit coupling or phonons, as the bare bands' conductivity masses, averaged over each edge's carriers at 300 K", "program": "The DFT code and BoltzTraP2 26.3.1", "known_error": "We have no test on bands as narrow as its holes', whose masses depend strongly on the functional, and whose real carriers often hop as small polarons, while in our tests the electrons' masses of 12 semiconductors were 8% off HSE06's."}, "notes": ["A carrier's mass is the harmonic mean over directions.", "The distance to the next band is the least at one k-point, among the states within 0.1 eV of the edge.", "Coordinates of k are in the reciprocal axes of the conventional cell."], "caution": "The crystal's structure or ground state is in some doubt; see the notes after the results.", "structure": {"cell": {"a": 13.855, "b": 5.535, "c": 15.161}, "sites": [["Rb", "4c", 0.0539, 0.25, 0.1529], ["Rb", "4c", 0.0662, 0.25, 0.4458], ["Rb", "4c", 0.1164, 0.25, 0.6826], ["Rb", "4c", 0.2809, 0.25, 0.2869], ["Rb", "4c", 0.3554, 0.25, 0.5455], ["Ge", "4c", 0.2613, 0.25, 0.926], ["P", "4c", 0.1, 0.25, 0.9057], ["P", "4c", 0.3135, 0.25, 0.067], ["P", "4c", 0.3663, 0.25, 0.8105]], "relaxed_in": "r²SCAN+rVV10", "starting_structure": "a calculated one from the Materials Project"}, "values": {"electron_mass_mₑ": 1.2, "electron_masses_by_direction_mₑ": {"along b": 0.94, "along a": 0.94, "along c": 2.1}, "electron_density_of_states_mass_mₑ": 1.7, "effective_density_of_conduction_states_at_300_K_per_cm3": 5.3e+19, "conduction_bottom_at": "zone-boundary point k = (0, 0.5, 0)", "distance_to_the_next_conduction_band_eV": 0.0, "hole_mass_mₑ": 3.2, "hole_masses_by_direction_mₑ": {"along b": 2.2, "along c": 2.8, "along a": 9.0}, "hole_density_of_states_mass_mₑ": 4.2, "effective_density_of_valence_states_at_300_K_per_cm3": 2.2e+20, "valence_top_at": "near k = (0.33, 0, 0)", "distance_to_the_next_valence_band_eV": 0.0}, "ground_state": {"method": "r²SCAN+rVV10", "program": "dft", "energy_above_hull_meV_per_atom": 0, "magnetic_order": "none"}, "notes_on_the_results": {"notes": ["Two bands meet at the conduction bottom, to within 5 meV.", "The remaining notes are on the crystal's structure and ground state.", "The crystal's relaxation moved far from the starting structure.", "At its size, the gap in r²SCAN+rVV10 is typically 20 to 40% too narrow, by our tests, and can be under half the real one."]}, "run_times": {"this_property": ["r²SCAN+rVV10 single point with band energies, 7 runs (36 atoms, 8 k-points): from 15 s (bands at 1 k-point) to 2.4 min (bands at 320 k-points) on 16 vCPUs (AMD EPYC), summing to 8.1 min.", "BoltzTraP2, band interpolation and Boltzmann transport (36 atoms, 10 bands, 384 irreducible k-points): 7 s on 4 vCPUs (Intel Xeon).", "Together these used 2.2 vCPU-hours."]}}